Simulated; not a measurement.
{"formula": "Sc5Ni4Au", "space_group": "P4/mmm", "property": "Mössbauer parameters", "of": {"nucleus": "197Au"}, "method": {"name": "r²SCAN", "program": "dft", "known_error": "Those of linear gold(I) were 11 to 38% too small, and those of square-planar gold(III) up to 1.9 mm/s off, most of all where the measured one is near zero."}, "notes": ["Spin–orbit coupling is left out, which can move the gradients at and beside Au. In our tests it moved some heavy elements' by next to nothing, and Bi's in Bi₂Se₃ by over half.", "The line was fitted to shifts from −1.47 to +2.45 mm/s, so one outside that range may be further off."], "values": {"sites": {"Au": {"isomer_shift_mm_per_s": null, "quadrupole_splitting_mm_per_s": -0.69, "Vzz_1e21_V_per_m2": -6.54, "asymmetry": 0, "Vzz_axis": "along c"}}}, "structure": {"cell": {"a": 3.179, "c": 16.162}, "sites": [["Sc", "1a", 0, 0, 0], ["Sc", "2g", 0, 0, 0.1926], ["Sc", "2g", 0, 0, 0.3851], ["Ni", "2h", 0.5, 0.5, 0.0958], ["Ni", "2h", 0.5, 0.5, 0.2893], ["Au", "1d", 0.5, 0.5, 0.5]], "relaxed_in": "r²SCAN", "starting_structure": "a calculated one from the Alexandria database"}, "ground_state": {"method": "r²SCAN", "program": "dft", "energy_above_hull_meV_per_atom": 11, "magnetic_order": "none"}, "notes_on_the_results": {"notes": ["The parameters are for atoms at rest. Velocities are for the γ ray of 77.3 keV. The splitting has the sign of eQVzz, for the ground level's tabulated quadrupole moment Q of +547 mb (Stone, IAEA, INDC(NDS)-0833, 2021).", "At Au the isomer shift comes out as +5.84 mm/s.", "By Löwdin's projections in the DFT code, Au's d orbitals hold 9.61 electrons, and dxy + dx²−y² − (dxz + dyz)/2 − dz² is +0.02, with z along the axis of Vzz. These counts move charge from anions to cations, so they compare only between sites with like neighbours, and to about 0.03 electron. A positive imbalance makes Vzz more positive, but uneven p orbitals, which aren't counted, often outweigh it.", "The isomer shift is against a source in Pt, from the density at the nucleus by a straight line that is fitted to the measured shifts of 12 sites. It misses those by nearly a fifth of their range, so the shift isn't given as a value."]}, "run_times": {"this_property": ["r²SCAN single point with electric field gradients (10 atoms, 2,592 k-points): 2.7 min on 4 vCPUs (Intel Xeon).", "r²SCAN single point with electric field gradients on a coarser k-mesh as a check (10 atoms, 1,176 k-points): 34 s on 4 vCPUs (Intel Xeon).", "r²SCAN single point (10 atoms, 512 k-points): 33 s on 4 vCPUs (AMD EPYC).", "Together these used 15 vCPU-minutes."]}}